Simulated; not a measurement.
{"formula": "Sr2ScGaS5", "space_group": "Cmc2_1", "property": "point defect", "of": {"defect": "N on S's site", "site": ["S", "4a", 0, 0.0502, 0.6421]}, "method": {"name": "r²SCAN supercell at one k-point, searched from several starting structures in PBEsol, corrected for its size, and set against HSE06's band edges", "program": "VASP 6.6.1, with our DFT code for the band edges and the permittivity, and pydefect 0.10.1 for the correction", "known_error": "Twenty-four acceptors' levels were 0.26 eV from measured ones on average, and mostly too deep; formation energies were 0.5 eV off for Schottky and Frenkel pairs, nearly all in halides, and a like calculation of neutral oxygen vacancies was 0.8 eV off."}, "notes": ["Charges from +1 to −1 were calculated, in a supercell of 54 atoms whose images lie 10.5 Å apart. There, at one mean-value k-point, away from Γ, VASP relaxed eleven defect structures with PBEsol, and then, with r²SCAN, the best at each charge that the defect held. A relaxation stops, often at its first step in the second functional, once it is predicted to gain under 4 meV more in the first or 8 meV in the second, and that gain is counted. One that runs out of steps may have up to 50 meV left. The size correction (after Kumagai and Oba) uses a static permittivity of 12.9 to 14.4 by axis. Of three sites it is on the one that is lowest at a charge of −1, by 0.38 and 0.81 eV in PBEsol. Its other charges were started only there, and on another site its levels may differ. Of the five sites that S has, only three were calculated.", "N₂ is taken as no richer than at 1000 K and 1 bar, and all else is at 0 K.", "The remaining notes are on the crystal's structure and ground state.", "The gap in r²SCAN is typically 20 to 30% too narrow, by our tests."], "caution": "Some of these results are doubtful; see the notes after them.", "values": {"host_band_gap_eV": 2.93, "stable_charges": [0, -1], "transition_levels": [{"charges": "0/-1", "above_valence_band_eV": 0.91, "below_conduction_band_eV": 2.02}], "formation_energy_with_fermi_level_at_valence_band_top_eV": {"+1": 2.91, "0": 2.73, "-1": 3.64}, "formation_energy_with_fermi_level_in_mid_gap_eV": 2.17, "growth_for_these_energies": {"favours_the_defect": "most", "chemical_potentials_from_elements_at_0_K_eV": {"N": -1.03, "S": -1.39}, "in_equilibrium_with": ["the phases into which the crystal would decompose, in its place", "N₂ gas at 1000 K and 1 bar", "solid SrS from the Materials Project", "solid SrGa₂S₄ from the Materials Project", "solid GaN from the Materials Project"]}, "unpaired_electrons": {"0": 1, "-1": 0}, "capture_of_a_carrier": {"charge_before": 0, "captures": "electron", "zero_phonon_line_eV": 2.02, "relaxation_energy_eV": 0.74, "mean_phonon_energy_meV": 35, "huang_rhys_factor": 21.3, "classical_barrier_to_nonradiative_capture_eV": 0.55, "emission_peak_if_radiative_eV": 1.28, "emission_width_at_300_K_eV": 0.49}}, "structure": {"cell": {"a": 3.861, "b": 17.436, "c": 12.265}, "sites": [["Sr", "4a", 0, 0.1177, 0], ["Sr", "4a", 0, 0.1299, 0.3634], ["Sc", "4a", 0, 0.2101, 0.6566], ["Ga", "4a", 0, 0.4404, 0.2476], ["S", "4a", 0, 0.0502, 0.6421], ["S", "4a", 0, 0.2919, 0.0191], ["S", "4a", 0, 0.3131, 0.3046], ["S", "4a", 0, 0.3509, 0.678], ["S", "4a", 0, 0.4989, 0.9062]], "relaxed_in": "r²SCAN", "starting_structure": "a calculated one from the Alexandria database"}, "ground_state": {"method": "r²SCAN", "program": "our DFT code", "energy_above_hull_meV_per_atom": 13, "magnetic_order": "none"}, "notes_on_the_results": {"notes": ["Aligned by the mean electrostatic potential, HSE06's valence-band top lies 0.39 eV below r²SCAN's, and its conduction-band bottom 0.26 eV above r²SCAN's, whose gap is 2.29 eV with the supercell's settings. Unless it is said below, a deep level stays put while those edges move, so its depth changes by that edge's shift.", "No positive state was found to be stable in the gap (though the crossing (+1/0) lies only 0.18 eV inside the valence band).", "At a charge of −1, it has 2 Ga at 1.91 Å and 1 Sc at 2.09 Å, where S had 2 Ga at 2.33 Å and 1 Sc at 2.79 Å, and lies 0.7 Å off the site. At a charge of 0, with one unpaired electron and 73% of the atoms' spin on one N, it has 2 Ga at 1.96 Å and 1 Sc at 2.24 Å, where S had 2 Ga at 2.33 Å and 1 Sc at 2.79 Å, and lies 0.8 Å off the site.", "These energies put the crystal 13 meV per atom above its competing phases of other formulas, which is within the functional's error, so it is taken as level with them, which narrows the chemical potentials' range or fixes them.", "At a charge of 0 the defect can capture an electron from the conduction-band bottom, which frees 2.02 eV. The atoms then move, by 2.4 amu^½ Å in mass-weighted distance, and give 0.74 eV to phonons, so the emission peaks at 1.28 eV. Of that relaxation, 0.21 eV is the correction for the cell's size, mostly for the ions' polarisation beyond it. The motion and its forces are only those within the cell. By the forces that set off that motion, the phonons' mean energy is 35 meV, and so the Huang–Rhys factor is 21. That makes the band 0.38 eV wide at half its height in the cold, and 0.49 eV at 300 K. The two states' parabolas cross 0.55 eV up, which is the classical barrier to capture without light. Any error in HSE06's gap passes into these energies. Stiff modes rule the phonons' mean energy, so the Huang–Rhys factor is a lower bound. In our tests in GaN, this method's emission peaks were 0.15 to 0.9 eV too low.", "At a charge of +1, where it isn't stable, the last carriers may be the band's own, which only so small a cell holds near the defect. Only the nearest neighbours are listed, so longer bonds may be left out. HSE06 often makes so wide a gap too narrow, by a few tenths of an eV or, in the widest, by over 2 eV, so levels may lie further from one edge or both than is given, and one just inside the true gap may be missed. The edges' error also passes into the formation energies of charged states, and of those with a shallow or localised carrier."]}, "run_times": {"this_property": ["Our DFT code, r²SCAN single point (18 atoms, 24 k-points): 8 s on 4 vCPUs (AMD EPYC).", "Our DFT code, HSE06 single point (18 atoms, 24 k-points): 2.7 min on 16 vCPUs (Intel Xeon).", "Our DFT code, r²SCAN single point with band energies (18 atoms, 81 k-points, bands at 4 k-points): 87 s on 4 vCPUs (Intel Xeon).", "Our DFT code, r²SCAN DFPT Γ-point phonons, permittivity and Born charges with their ground state (18 atoms, 40 k-points, further k-points of its own for the field's response): 88 s on 16 vCPUs (AMD EPYC).", "pydefect, finite-size charge corrections, 13 runs: 2 to 3 s each on 4 vCPUs (AMD EPYC), summing to 32 s.", "Its runs, timed or not, include those on the perfect crystal, and any on an element, but not those behind its hull of competing phases."]}}